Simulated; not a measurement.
{"formula": "BaB4O6F2", "space_group": "Cc", "property": "electric field gradients and quadrupole couplings", "method": {"name": "r²SCAN", "program": "dft", "known_error": "In our tests on 74 crystals, 83 quadrupole couplings of various elements lay typically 10% from the measured ones, and within 25% four times in five, though small ones can be far off."}, "notes": ["The gradients are for atoms at rest. Vzz is the tensor's principal value of largest size. A coupling is the size of eQVzz/h, for the isotope's tabulated quadrupole moment Q (Stone, IAEA, INDC(NDS)-0833, 2021). A site's number counts its element's sites in the structure's order.", "The remaining notes are on the crystal's structure and ground state.", "The gap in r²SCAN is typically 20 to 30% too narrow, by our tests."], "caution": "Some of these results are doubtful; see the notes after them.", "values": {"sites": {"Ba": {"Vzz_1e21_V_per_m2": -9.74, "asymmetry": 0.85, "isotope": "137Ba", "quadrupole_coupling_size_MHz": 55.6, "highest_NQR_line_MHz": 30.9}, "B1": {"Vzz_1e21_V_per_m2": 2.6, "asymmetry": 0.28, "Vzz_axis": "along c", "isotope": "11B", "quadrupole_coupling_size_MHz": 2.55, "highest_NQR_line_MHz": 1.29}, "B2": {"Vzz_1e21_V_per_m2": -0.69, "asymmetry": 0.93, "Vzz_axis": "at 20° to its shortest bond (to O)", "isotope": "11B", "quadrupole_coupling_size_MHz": 0.677, "highest_NQR_line_MHz": 0.384}, "B3": {"Vzz_1e21_V_per_m2": 2.5, "asymmetry": 0.17, "Vzz_axis": "at 89° to its shortest bond (to O)", "isotope": "11B", "quadrupole_coupling_size_MHz": 2.45, "highest_NQR_line_MHz": 1.23}, "B4": {"Vzz_1e21_V_per_m2": 0.71, "asymmetry": 0.74, "Vzz_axis": "towards a neighbouring F", "isotope": "11B", "quadrupole_coupling_size_MHz": 0.693, "highest_NQR_line_MHz": 0.377}, "O1": {"Vzz_1e21_V_per_m2": 7.88, "asymmetry": 0.2, "isotope": "17O", "quadrupole_coupling_size_MHz": 4.87, "highest_NQR_line_MHz": 1.45}, "O2": {"Vzz_1e21_V_per_m2": 9.57, "asymmetry": 0.61, "isotope": "17O", "quadrupole_coupling_size_MHz": 5.92, "highest_NQR_line_MHz": 1.67}, "O3": {"Vzz_1e21_V_per_m2": 9.08, "asymmetry": 0.47, "isotope": "17O", "quadrupole_coupling_size_MHz": 5.62, "highest_NQR_line_MHz": 1.62}, "O4": {"Vzz_1e21_V_per_m2": 7.99, "asymmetry": 0.21, "isotope": "17O", "quadrupole_coupling_size_MHz": 4.94, "highest_NQR_line_MHz": 1.47}, "O5": {"Vzz_1e21_V_per_m2": 9.17, "asymmetry": 0.59, "isotope": "17O", "quadrupole_coupling_size_MHz": 5.68, "highest_NQR_line_MHz": 1.61}, "O6": {"Vzz_1e21_V_per_m2": 8.97, "asymmetry": 0.78, "isotope": "17O", "quadrupole_coupling_size_MHz": 5.55, "highest_NQR_line_MHz": 1.52}, "F1": {"Vzz_1e21_V_per_m2": 14.0, "asymmetry": 0.04}, "F2": {"Vzz_1e21_V_per_m2": 14.0, "asymmetry": 0.06}}}, "structure": {"cell": {"a": 6.618, "b": 11.515, "c": 10.223, "beta": 98.55}, "sites": [["Ba", "4a", 0, 0.1942, 0], ["B", "4a", 0.0179, 0.4772, 0.5746], ["B", "4a", 0.0717, 0.265, 0.6437], ["B", "4a", 0.1705, 0.0656, 0.5904], ["B", "4a", 0.3251, 0.3953, 0.1388], ["O", "4a", -0.0206, -0.0259, 0.0989], ["O", "4a", 0.116, 0.3734, 0.5812], ["O", "4a", 0.1188, 0.4204, 0.0747], ["O", "4a", 0.2222, 0.179, 0.6064], ["O", "4a", 0.305, 0.0206, 0.0624], ["O", "4a", 0.3669, 0.2756, 0.1137], ["F", "4a", 0.1239, 0.2812, 0.7858], ["F", "4a", 0.3302, 0.4136, 0.2806]], "relaxed_in": "r²SCAN", "starting_structure": "a calculated one from the Open Quantum Materials Database"}, "ground_state": {"method": "r²SCAN", "program": "dft", "energy_above_hull_meV_per_atom": 27, "magnetic_order": "none"}, "notes_on_the_results": {"notes": ["By Löwdin's projections, B1's p orbital along the axis of Vzz holds 0.48 electrons, and the two across it 0.61 each on average; B3's p orbital along the axis of Vzz holds 0.51 electrons, and the two across it 0.61 each on average; B4's p orbital along the axis of Vzz holds 0.52 electrons, and the two across it 0.58 each on average. These counts move charge from anions to cations, so they compare only between sites with like neighbours, and to about 0.03 electron. In our tests an imbalance of under 0.2 electron followed the gradient poorly.", "Where the asymmetry is near 1, Vzz's sign and axis say little.", "The remaining notes are on the crystal's structure and ground state.", "The crystal's relaxation moved far from the starting structure.", "The crystal lies 27 meV per atom above another structure of this formula, one from OQMD in space group P2_1/c."]}, "run_times": {"this_property": ["r²SCAN single point with electric field gradients (26 atoms, 120 k-points): 14 s on 16 vCPUs (AMD EPYC).", "r²SCAN single point (26 atoms, 120 k-points): 28 s on 16 vCPUs (AMD EPYC).", "Together these used 11 vCPU-minutes."]}}